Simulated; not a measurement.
{"formula": "Cu2GeSe4", "space_group": "I-42m", "property": "Bader charges", "method": {"name": "r²SCAN, with Bader's analysis of the density", "program": "our DFT code", "known_error": "In our tests on over 100 crystals, our DFT code's and VASP's mean charges of an element differed by 0.01 e in the median, and by about 0.3 e at most, in perchlorates, where our DFT code's match a calculation with all the electrons."}, "notes": ["A Bader charge is not an oxidation state: in a salt it's usually smaller, and in an alloy it also counts how the atoms share the space.", "Our own script averages the atoms' charges, and gives any maximum of the density on a bond between two like atoms of a non-metal or metalloid to those atoms.", "Electrons between the atoms, as in an electride, count as an atom's unless the density has a maximum there."], "values": {"mean_charges_e": {"Cu": 0.48, "Ge": 0.96, "Se": -0.48}, "mean_basin_volumes_Å3": {"Cu": 14.3, "Ge": 16.0, "Se": 28.3}}, "structure": {"cell": {"a": 5.496, "c": 10.462}, "sites": [["Cu", "4d", 0, 0.5, 0.25], ["Ge", "2a", 0, 0, 0], ["Se", "8i", 0.2401, 0.2401, 0.3784]], "relaxed_in": "r²SCAN", "starting_structure": "a calculated one from the Materials Project"}, "ground_state": {"method": "r²SCAN", "program": "our DFT code", "energy_above_hull_meV_per_atom": 67, "magnetic_order": "none"}, "run_times": {"this_property": ["Our DFT code, r²SCAN single point with Bader charges (7 atoms, 600 k-points): 29 s on 4 vCPUs (AMD EPYC)."]}}